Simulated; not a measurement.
{"formula": "Bi12GeO20", "space_group": "I23", "property": "large polarons", "method": {"name": "r²SCAN, by Fröhlich's model and Feynman's solution of it, from the band masses, the Born charges and the vibrations at Γ", "program": "dft", "known_error": "In our tests on six simple semiconductors and halides, the electrons' coupling lay within 20% of the value that follows from measurements in five (listed by Devreese, arXiv:cond-mat/0004497) and was half of it in CuCl (whose measured phonon we took from memory), and holes, edges of d or f bands and compounds of Pb, Bi or Po weren't tested."}, "notes": ["Spin–orbit coupling is left out. Where an edge is made of the levels of Bi, other than s levels, it can change that carrier's mass severalfold, and the other values change with the mass.", "Masses are in electron masses, at the polar phonons' energy from each band edge, and α is the Fröhlich coupling. The model leaves out short-range forces, which can trap a carrier whatever its α.", "The remaining notes are on the crystal's structure and ground state.", "With spin–orbit coupling a gap in r²SCAN is usually too narrow, so it needn't be nearer the real one than the gap without."], "caution": "The crystal's structure or ground state is in some doubt; see the notes after the results.", "values": {"electron_frohlich_coupling": 2.65, "electron_polaron_binding_meV": 125, "electron_polaron_mass_m_e": null, "hole_frohlich_coupling": 2.94, "hole_polaron_binding_meV": 139, "hole_polaron_mass_m_e": 2.6, "mean_longitudinal_polar_phonon_meV": 46}, "structure": {"cell": {"a": 10.191}, "sites": [["Bi", "24f", 0.0165, 0.1762, 0.6813], ["Ge", "2a", 0, 0, 0], ["O", "8c", 0.1003, 0.1003, 0.1003], ["O", "8c", 0.3049, 0.3049, 0.3049], ["O", "24f", 0.0127, 0.3663, 0.2515]], "relaxed_in": "r²SCAN", "starting_structure": "a measured one from the Crystallography Open Database"}, "ground_state": {"method": "r²SCAN", "program": "dft", "energy_above_hull_meV_per_atom": 0, "magnetic_order": "none"}, "notes_on_the_results": {"notes": ["ε∞ is 5.68 and ε₀ is 37.5, and 1/ε∞ − 1/ε₀, as a mean over directions, is 0.149. The longitudinal polar modes that screen most lie between 18 and 77 meV. One mean stands for them only roughly.", "Electrons, at H: the conductivity mass is 0.79, and α uses ⟨√m⟩² = 0.96, over 2 bands. Summed over the polar modes, α is 2.65, and with a mean phonon of 46 meV the length √(ħ/2mω) is 9.3 Å. The polaron is bound by 125 meV, and its mass is 1.4. The bands' mixing, which is left out, would make the polaron heavier. By direction and band, the masses run from about 0.34 to 3.9 or more, so one mass stands for them only roughly. The band is no ellipsoid, and by a rough estimate its warping could change the polaron's mass by over a fifth. So the polaron's mass counts as no value.", "Holes, at Γ: the conductivity mass is 1.4, and α uses ⟨√m⟩² = 1.2, over 3 bands. Summed over the polar modes, α is 2.94, and with a mean phonon of 46 meV the length √(ħ/2mω) is 8.4 Å. The polaron is bound by 139 meV, and its mass is 2.6. The bands' mixing, which is left out, would make the polaron heavier. By direction and band, the masses run from about 0.49 to 2.6 or more, so one mass stands for them only roughly. The band is no ellipsoid, and by a rough estimate its warping could change the polaron's mass by a tenth to a fifth.", "Each band within 0.12 eV of an edge is calculated out to 0.4 Å⁻¹ from it, and interpolated smoothly between the calculated directions. The conductivity mass is from the carriers' mean squared speed in those bands, by Boltzmann's weights. Their kT is set to two fifths of the phonons' energy, so that a parabolic band's current would be carried at that energy.", "For the coupling and the range of masses, a band is taken as a parabola in each direction, which understates α and the polaron's mass where it flattens further out. Where it doesn't reach the phonons' energy, the parabola is fitted where it comes nearest to that, and is rough. In the coupling, a split-off band counts by its Boltzmann factor at 300 K, or is left out if it's over 0.04 eV away and flat in some direction. A polaron's mass is the conductivity mass times the factor that Feynman's whole solution gives for the ellipsoid that best fits its band.", "The remaining notes are on the crystal's structure and ground state.", "The ground state's band edges weren't searched for again with spin–orbit coupling, so its gap with that may be too wide.", "Without spin–orbit coupling, a wide gap in r²SCAN of an oxide of Bi is typically within about 10% of the measured edge of absorption."]}, "run_times": {"this_property": ["r²SCAN DFPT Γ-point phonons, permittivity and Born charges with their ground state (33 atoms, 3×3×3 k-mesh, 4×4×4 k-mesh for the field's response in a reduced basis): 20 min on 16 vCPUs (Intel Xeon).", "r²SCAN single point with band energies, 2 runs (33 atoms, 3×3×3 k-mesh, bands at 56 k-points): 64 to 97 s each on 16 vCPUs (AMD EPYC).", "Together these used 6.1 vCPU-hours."]}}